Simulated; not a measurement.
{"formula": "LaMg3", "space_group": "P6_3/mmc", "property": "plasma frequency and Fermi velocity", "method": {"name": "r²SCAN", "program": "The DFT code and BoltzTraP2 26.3.1", "known_error": "In our tests on 28 metals, its plasma frequencies missed the measured ones by 13% in the median and were mostly too high, most of all in the magnets Fe and FeSn, at 1.7 and 2.6 times the measured."}, "notes": ["BoltzTraP2 interpolated the bands from 1260 irreducible k-points. The sums over the Fermi surface are at 300 K, without spin–orbit coupling. The plasma frequency is Drude's, unscreened. All electrons are taken to have one mean free path λ, which isn't calculated. Correlations that make electrons heavier are left out."], "values": {"plasma_frequency_eV": 2.45, "rms_fermi_velocity_1e5_m_per_s": 2.66, "resistivity_times_mean_free_path_1e-16_ohm_m2": 23.2, "lowest_plasma_frequency_eV": 2.31, "highest_plasma_frequency_eV": 2.72, "resistivity_times_mean_free_path_along_best_axis_1e-16_ohm_m2": 18.4, "resistivity_times_mean_free_path_along_worst_axis_1e-16_ohm_m2": 26.7}, "structure": {"cell": {"a": 6.964, "c": 5.257}, "sites": [["La", "2c", "1/3", "2/3", 0.25], ["Mg", "6h", 0.8415, 0.683, 0.25]], "relaxed_in": "r²SCAN", "starting_structure": "a calculated one from the Materials Project"}, "ground_state": {"method": "r²SCAN", "program": "dft", "energy_above_hull_meV_per_atom": 58, "magnetic_order": "none"}, "notes_on_the_results": {"notes": ["The plasma frequency is 2.31 eV in the ab plane and 2.72 along c, with a root mean square of 2.45. On their own k-mesh, these sums have 0.90 states per eV and atom at the Fermi level.", "The resistivity times λ is 26.7 × 10⁻¹⁶ Ω m² in the ab plane and 18.4 along c, with a harmonic mean of 23.2.", "The remaining notes are on the crystal's structure and ground state.", "The crystal lies 58 meV per atom above another structure of this formula, a measured one (COD 1539226) in space group Fm-3m."]}, "run_times": {"this_property": ["r²SCAN single point with band energies, 2 runs (8 atoms, 288 k-points): 11 s (bands at 40 k-points) and 13 s (bands at 98 k-points) on 4 vCPUs (AMD EPYC).", "r²SCAN single point with band energies, 7 runs (8 atoms, 288 k-points): from 8 s (bands at 210 k-points) to 19 s (bands at 1,260 k-points) on 16 vCPUs (AMD EPYC), summing to 84 s.", "BoltzTraP2, band interpolation and Boltzmann transport, 5 runs (8 atoms, 6 bands): from 3 s (98 irreducible k-points) to 16 s (1,260 irreducible k-points) on 4 vCPUs (Intel Xeon), summing to 34 s.", "Together these used 26 vCPU-minutes."]}}